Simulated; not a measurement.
{"formula": "Sr4GaAl3", "space_group": "Pmm2", "property": "relaxed structure and formation energy", "method": {"name": "r²SCAN", "program": "dft", "known_error": "On alloys and other crystals with few anions or none in our tests, it missed measured formation enthalpies by 0.05 eV per atom and volumes by 1.5% on average. Its competing phases and elements may have used any of our builds. Put on one zero, their energies agreed within 0.13 meV per atom in nine of ten, but about one magnetic run in fifty ended in another state."}, "notes": ["A learned potential took the relaxation's first steps, and DFT finished it. No distortion of lower symmetry was looked for, except any that an order of spins or orbitals brings, so the crystal may be unstable against one.", "The hull is built from a list of measured and predicted phases of these elements, in the same method. Most of those were relaxed by a learned potential and then loosely by DFT, which in a few left the potential's cell as it was.", "The states at the Fermi level are averaged over about 0.1 eV.", "A label such as Sr1 counts that element's sites, in the structure's order.", "The formation energy is relative to fcc Sr (ferromagnetic in r²SCAN, unlike the real metal; the moments lower that metal by about 8 meV per Sr atom), α-Ga and fcc Al.", "Our list of phases has no other structure of this formula, so none was compared."], "structure": {"cell": {"a": 4.518, "b": 4.916, "c": 11.941}, "sites": [["Sr", "1a", 0, 0, 0], ["Sr", "1b", 0, 0.5, 0.4924], ["Sr", "1c", 0.5, 0, 0.7115], ["Sr", "1d", 0.5, 0.5, 0.2127], ["Ga", "1a", 0, 0, 0.2962], ["Al", "1b", 0, 0.5, 0.7973], ["Al", "1c", 0.5, 0, 0.4059], ["Al", "1d", 0.5, 0.5, 0.9129]], "relaxed_in": "r²SCAN", "before_relaxation": {"source": "a calculated one from the Alexandria database", "space_group": "Pmm2", "cell": {"a": 4.535, "b": 4.87, "c": 12.01}, "sites": [["Sr", "1a", 0, 0, 0], ["Sr", "1b", 0, 0.5, 0.4952], ["Sr", "1c", 0.5, 0, 0.7107], ["Sr", "1d", 0.5, 0.5, 0.2121], ["Ga", "1a", 0, 0, 0.2957], ["Al", "1b", 0, 0.5, 0.7971], ["Al", "1c", 0.5, 0, 0.4088], ["Al", "1d", 0.5, 0.5, 0.9132]]}}, "values": {"formation_energy_eV_per_atom": -0.281, "energy_above_hull_meV_per_atom": 40, "cohesive_energy_eV_per_atom": 2.88, "band_gap_eV": 0.0, "states_at_fermi_level_per_eV_per_atom": 0.78, "unenhanced_sommerfeld_coefficient_mJ_per_K2_per_mol_of_atoms": 1.84, "density_g_per_cm3": 3.14, "volume_Å3_per_atom": 33.15, "magnetic_order": "none", "dimensions_of_bonding": 3, "is_polar": true, "nearest_neighbours_Å": {"Ga–Al": 2.61, "Al–Al": 2.65, "Sr–Al": 3.37, "Sr–Ga": 3.4}, "neighbours": {"Sr1": "6 Al (2 at 3.45 and 4 at 3.50 Å), 1 Ga at 3.54 Å and 6 Sr (2 at 4.12 and 4 at 4.19 Å)", "Sr2": "2 Ga at 3.40 Å, 5 Al (4 at 3.49 and 1 at 3.64 Å) and 6 Sr (2 at 4.03 and 4 at 4.24 Å)", "Sr3": "7 Al (2 at 3.44, 4 at 3.49 and 1 at 3.65 Å) and 6 Sr (2 at 4.12 and 4 at 4.24 Å)", "Sr4": "3 Al (2 at 3.37 and 1 at 3.58 Å), 4 Ga at 3.48 Å and 6 Sr (2 at 4.03 and 4 at 4.19 Å)", "Ga": "2 Al at 2.61 Å (120° apart) and 7 Sr (2 at 3.40, 4 at 3.48 and 1 at 3.54 Å)", "Al1 and Al3": "2 Al at 2.65 Å (117° apart) and 7 Sr at 3.44 to 3.64 Å", "Al2": "2 Ga at 2.61 Å (120° apart) and 7 Sr (2 at 3.37, 4 at 3.49 and 1 at 3.65 Å)"}, "lowest_mixture_of_other_formulas": [{"formula": "Sr4Al5", "space_group": "P6_3/mmc", "share_of_atoms": 0.375, "formation_energy_eV_per_atom": -0.282, "structure_is_by_analogy": true}, {"formula": "Sr8Al7", "space_group": "P2_13", "share_of_atoms": 0.357, "formation_energy_eV_per_atom": -0.244, "structure_is_from": "the Materials Project"}, {"formula": "Sr8Ga7", "space_group": "P2_13", "share_of_atoms": 0.268, "formation_energy_eV_per_atom": -0.481, "structure_is_from": "the Materials Project"}], "energy_above_that_mixture_meV_per_atom": 40}, "notes_on_the_results": {"notes": ["No moments survive from a start with parallel spins."]}, "run_times": {"relaxation_and_ground_state": ["The learned potential PET-MAD, first guess at the structure, which DFT may not use (8 atoms): 11 s on 4 vCPUs (AMD EPYC).", "r²SCAN single point, 4 runs (8 atoms): from 10 s (120 k-points, light settings) to 28 s (40 k-points, spin-polarised) on 4 vCPUs (AMD EPYC), summing to 74 s.", "r²SCAN relaxation (8 atoms, 168 k-points, 6 steps): 12 s on 16 vCPUs (AMD EPYC).", "r²SCAN single point with band energies (8 atoms, 160 k-points, bands at 177 k-points): 12 s on 16 vCPUs (AMD EPYC).", "Together these used 12 vCPU-minutes."]}}